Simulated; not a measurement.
{"formula": "PbVO2(SeO3)F", "space_group": "Pbca", "property": "effective masses", "method": {"name": "r²SCAN without spin–orbit coupling or phonons, as the bare bands' conductivity masses, averaged over each edge's carriers at 300 K", "program": "The DFT code and BoltzTraP2 26.3.1"}, "notes": ["A carrier's mass is the harmonic mean over directions.", "The distance to the next band is the least at one k-point, among the states within 0.1 eV of the edge.", "A density-of-states mass gives the effective density of states at 300 K, and can lie under the conductivity mass where a band isn't parabolic.", "Spin–orbit coupling on its heavy atoms can change the masses markedly.", "Values are capped at 50 mₑ. A heavier mass is only rough, and the interpolation's noise can make it far too light.", "Coordinates of k are in the reciprocal axes of the conventional cell.", "The remaining notes are on the crystal's structure and ground state.", "In our tests on thirteen oxides of pentavalent V, the gap in r²SCAN was from 13% narrower than the measured one to 30% wider, and more often wider."], "caution": "Some of these results are doubtful; see the notes after them.", "structure": {"cell": {"a": 8.159, "b": 12.974, "c": 9.848}, "sites": [["Pb", "8c", 0.1463, 0.1744, 0.2387], ["V", "8c", 0.0821, 0.5969, 0.9492], ["Se", "8c", 0.1733, 0.5884, 0.5517], ["O", "8c", 0.0463, 0.016, 0.3732], ["O", "8c", 0.1323, 0.6074, 0.3873], ["O", "8c", 0.139, 0.1515, 0.5669], ["O", "8c", 0.1766, 0.6676, 0.8386], ["O", "8c", 0.2313, 0.0409, 0.055], ["F", "8c", 0.0974, 0.7011, 0.0999]], "relaxed_in": "r²SCAN", "starting_structure": "a measured one from the Crystallography Open Database"}, "values": {"electron_mass_mₑ": 49, "electron_masses_by_direction_mₑ": {"along a": 29, "along b": 50, "along c": "over 50"}, "electron_density_of_states_mass_mₑ": 18, "effective_density_of_conduction_states_at_300_K_per_cm3": 1.9e+21, "conduction_bottom_at": "near k = (0, 0, 0.31)", "distance_to_the_next_conduction_band_eV": 0.0, "hole_mass_mₑ": 4.1, "hole_masses_by_direction_mₑ": {"along b": 3.5, "along c": 4.0, "along a": 5.1}, "hole_density_of_states_mass_mₑ": 3.2, "effective_density_of_valence_states_at_300_K_per_cm3": 1.4e+20, "valence_top_at": "Γ", "distance_to_the_next_valence_band_eV": 0.0}, "ground_state": {"method": "r²SCAN", "program": "dft", "energy_above_hull_meV_per_atom": 0, "magnetic_order": "none"}, "notes_on_the_results": {"notes": ["The conduction band comes within 0.02 eV of its bottom at Γ too.", "Electrons, whose edge lies at a point near k = (0, 0, 0.31): 28.9 mₑ along a, 49.7 along b and 140 along c, with a harmonic mean of 48.5. Their band comes within 0.02 eV of that edge at Γ, where the gap counts as direct. Their density-of-states mass, with all bands and valleys, is 17.9 mₑ. At the edge's own wavevector, the next band lies 0.02 eV higher. Among the states within 0.1 eV of the edge, that vertical distance falls to zero."], "on_the_method": {"known_error": "We have no test on bands as narrow as its electrons' and holes', whose masses depend strongly on the functional, and whose real carriers often hop as small polarons."}}, "run_times": {"this_property": ["r²SCAN single point with band energies, 5 runs (72 atoms, 12 k-points): from 24 s (bands at 39 k-points) to 7.7 min (bands at 320 k-points) on 16 vCPUs, summing to 14 min.", "BoltzTraP2, band interpolation and Boltzmann transport (72 atoms, 24 bands, 143 irreducible k-points): 3 s on 4 vCPUs (AMD EPYC).", "Together these used 3.7 vCPU-hours."]}}